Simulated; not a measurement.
{"formula": "La6YIn", "space_group": "P4/mmm", "property": "magnetic ground state among collinear orders", "method": {"name": "r²SCAN", "program": "dft", "known_error": "On metals with no moment on V to Ni or in an f shell in our tests, it told rightly whether a magnet has a net moment or is an antiferromagnet in 4 of 7, gave moments to 7 of 18 that have no magnetic order, and made weak magnets' moments several times too large. Its competing phases and elements may have used any of our builds. Put on one zero, their energies agreed within 0.13 meV per atom in nine of ten, but about one magnetic run in fifty ended in another state."}, "notes": ["The moments are spins alone, and a site's is that within a sphere whose radius is about 0.4 of its atom's shortest bond.", "A label such as La2 counts that element's sites, in the structure's order."], "caution": "Some of these results are doubtful; see the notes after them.", "values": {"magnetic_order": "antiferromagnetic", "kind_of_order_is_decided_in_this_method": true, "net_moment_μB_per_formula_unit": 0.0, "site_moments_μB": {"La2": [0.38, -0.38]}, "list_of_orders": [{"order": "the ground state's order (spins opposed in all of the La2–La2 pairs at 5.12 Å and all at 10.55 Å)", "energy_meV_per_magnetic_atom": -90}, {"order": "spins opposed in none of the La2–La2 pairs at 5.12 Å and all at 10.55 Å", "energy_meV_per_magnetic_atom": -37}, {"order": "no moments", "energy_meV_per_magnetic_atom": 0}]}, "structure": {"cell": {"a": 5.182, "c": 10.451}, "sites": [["La", "1a", 0, 0, 0], ["La", "1b", 0, 0, 0.5], ["La", "4i", 0, 0.5, 0.2585], ["Y", "1c", 0.5, 0.5, 0], ["In", "1d", 0.5, 0.5, 0.5]], "relaxed_in": "r²SCAN", "starting_structure": "a calculated one from the Alexandria database"}, "ground_state": {"method": "r²SCAN", "program": "dft", "energy_above_hull_meV_per_atom": 27}, "notes_on_the_results": {"notes": ["By their coarse meshes of k-points, the list's energies can be several meV off.", "Spins are opposed in all of the La2–La2 pairs at 5.18 Å and in none at 7.33 Å. The spins form alternating (111) layers, 3.5 Å apart. Only some starts reach its moments, and DFT often gives such a metal moments that the real one lacks, so this one's may not be real.", "This is the lowest state found from 11 collinear starts. The list's distances and energies, per magnetic atom, are from rougher runs with fewer k-points, on the structure relaxed from parallel spins. With the two compared states relaxed and with the full k-points, this state lies 99 meV per magnetic atom below the state without moments. The atoms that count as magnetic here are 1/6 of the La."]}}